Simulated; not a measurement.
{"formula": "CuSn2Sb3", "space_group": "Cc", "property": "surface energy and work function", "of": {"face": "(0 1 0)", "termination": "Sn, with Sb at 0.13 Å beneath it as cut"}, "method": {"name": "r²SCAN+rVV10 on a slab", "program": "dft", "known_error": "In our r²SCAN tests, work functions were 0.2 eV too low on average and up to 0.7 (37 faces of 16 crystals), and five elements' mean surface energies within 21% of measurement; compounds' are untested."}, "notes": ["The surface stress is rough: in our test on one face of a metal, it went from 0.8 to 1.9 N/m with the mesh and the thickness.", "The cut parts a slightly buckled plane of atoms, and a face that ends in the whole plane can have very different values.", "The cut breaks 10.7 Sn–Sb (2.85 to 2.86 Å) bonds per nm², for the two new faces together.", "The slab is bare and stoichiometric. A learned potential (PET-OMat) chose its cut and starting positions, from which r²SCAN+rVV10 relaxed it. A reconstruction may have been missed, and no other thickness was tried.", "The values leave out spin–orbit coupling."], "caution": "Some of these results are doubtful; see the notes after them.", "values": {"surface_energy_J_per_m2": 0.78, "work_function_eV": 4.71, "tensile_surface_stress_averaged_over_directions_N_per_m": 1.5, "outer_atoms_move_out_from_slab_middle_A": {"Sn": -1.47}}, "structure": {"cell": {"a": 7.728, "b": 13.352, "c": 7.716, "beta": 109.68}, "sites": [["Cu", "4a", 0, 0.0805, 0], ["Sn", "4a", 0.0046, 0.2453, 0.5131], ["Sn", "4a", 0.023, 0.4178, 0.0136], ["Sb", "4a", 0.3488, 0.0826, 0.1227], ["Sb", "4a", 0.3939, 0.2642, 0.6215], ["Sb", "4a", 0.4093, 0.4332, 0.1558]], "relaxed_in": "r²SCAN+rVV10", "starting_structure": "a calculated one from the Alexandria database", "slab": {"atoms": 24, "thickness_A": 13.4, "surface_cell": {"a": 7.73, "b": 7.72, "gamma": 109.7}}}, "ground_state": {"method": "r²SCAN+rVV10", "program": "dft", "energy_above_hull_meV_per_atom": 39, "magnetic_order": "none"}, "notes_on_the_results": {"notes": ["Relaxing forms new Cu–Sn bonds of 2.76 Å.", "It moves Sn atoms by up to 2.0 Å, so the values are of a face that has rearranged, and may no longer end as it was cut.", "Another cut of this face gives 0.68 J/m²."]}, "run_times": {"this_property": ["The learned potential PET-OMat, first guess at the structure, which DFT may not use (12 atoms): 12 s on 4 vCPUs (AMD EPYC).", "The learned potential PET-OMat, screening and relaxations of candidate slabs, 4 runs (at most 112 atoms): from 53 s (1 face) to 6.7 min (14 faces) on 16 vCPUs, summing to 10 min.", "r²SCAN+rVV10 relaxation in a fixed cell (24 atoms, 25 k-points, cell with vacuum, 6 steps): 97 s on 16 vCPUs (AMD EPYC).", "r²SCAN+rVV10 single point (24 atoms, 64 k-points, cell with vacuum): 2.1 min on 16 vCPUs (AMD EPYC).", "r²SCAN+rVV10 single point (12 atoms, 576 k-points): 6.0 min on 4 vCPUs (AMD EPYC 7R13).", "r²SCAN+rVV10 single point (12 atoms, 490 k-points): 5 s on one H100 GPU.", "r²SCAN+rVV10 relaxation in a fixed cell, 4 runs (cell with vacuum): from 85 s (24 atoms, 25 k-points, 6 steps) to 9.2 min (48 atoms, 15 k-points, 11 steps) on 16 vCPUs (Intel Xeon), summing to 15 min.", "r²SCAN+rVV10 single point, 6 runs: from 55 s (24 atoms, 49 k-points, cell with vacuum) to 5.8 min (48 atoms, 28 k-points, cell with vacuum) on 16 vCPUs (Intel Xeon), summing to 15 min.", "Together these used 12 vCPU-hours and 5 s of an H100.", "These runs were for 5 cuts of its faces together."]}}